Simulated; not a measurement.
{"formula": "TiPd5Zn4", "space_group": "P4/mmm", "property": "magnetic moments under pressure", "method": {"name": "r²SCAN, from cells of slightly less and more volume with the shape and atoms relaxed, at 0 K", "program": "dft", "known_error": "In our tests of r²SCAN on three strongly magnetic metals, the net moment's fall with pressure was within 12% of the measured one in two of them, but three times too small in YFe₂, and in 29 crystals whose d ln m/d ln V was 1 or more, another meta-GGA found no magnetic order in half, and typically differed by a factor of two in the rest."}, "notes": ["The remaining notes are on the crystal's structure and ground state.", "r²SCAN can give a metal moments that are too large, or that the real one lacks, and can choose the wrong order."], "caution": "The crystal's structure or ground state is in some doubt; see the notes after the results.", "values": {"log_moment_slope_with_log_volume": 0.75, "hydrostatic_bulk_modulus_GPa": 161}, "structure": {"cell": {"a": 2.88, "c": 17.155}, "sites": [["Ti", "1a", 0, 0, 0], ["Pd", "1d", 0.5, 0.5, 0.5], ["Pd", "2h", 0.5, 0.5, 0.1086], ["Pd", "2h", 0.5, 0.5, 0.3046], ["Zn", "2g", 0, 0, 0.2072], ["Zn", "2g", 0, 0, 0.4024]], "relaxed_in": "r²SCAN", "starting_structure": "a calculated one from the Alexandria database"}, "ground_state": {"method": "r²SCAN", "program": "dft", "energy_above_hull_meV_per_atom": 17, "magnetic_order": "antiferromagnetic", "kind_of_order_is_decided_in_this_method": false}, "notes_on_the_results": {"notes": ["With 2% less and more volume (steps of 0.02 in ln V), and the shape and atoms relaxed, in the same magnetic order, the pressure changes by +3.39 and −3.06 GPa, which is a bulk modulus of 161 GPa. Each 1% of volume changes a by 0.31% and c by 0.38%.", "The integral of the spin density's size, which is 0.08 μB per atom, changes by −1.42% when squeezed and by +1.57% when stretched, so d ln m/d ln V is 0.75.", "The remaining notes are on the crystal's structure and ground state.", "The magnetic order is undecided, since the lowest states are too close to rank with confidence."]}, "run_times": {"this_property": ["r²SCAN relaxation in a fixed cell, 7 runs (20 atoms, 288 k-points, spin-polarised): from 28 s (1 step) to 50 s (3 steps) on 16 vCPUs (AMD EPYC), summing to 4.7 min."]}}